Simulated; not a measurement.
{"film": "amorphous In–Ga–Zn oxide (In:Ga:Zn = 1:3:6)", "defect": "an oxygen vacancy", "method": "Plane-wave PAW DFT in VASP 6.6.1, with the potentials In_d, Ga_d_GW, Zn, O and H, at 450 eV, in a periodic amorphous cell of about 72 metal atoms, made self-consistent at the one k-point (¼, ¼, ¼). Each run begins with a rough one in PBEsol, which in a charged cell gives a BRMIX warning, as it starts from neutral atoms. Every run is a single point at a structure that r²SCAN relaxed in our DFT code, in a cell that a learned potential had quenched. A defect's structure is a minimum from a search about one site. It needn't be the lowest there, nor its charge the stable one. The cell has one defect for about 100 O, and a uniform background cancels any charge. Its O are matched to the perfect film's by the least movement, which also names any vacant site, and a distance from the defect is from the nearest of that site and its H. The O K edge is the absorption of X-rays by one O's 1s electron, in the dipole approximation, as the mean of three polarisations. The cell is made self-consistent, without spin, with a whole 1s electron or half of one taken from that O and from the cell, in the meta-GGA r²SCAN or LAK. With that density held, the empty levels are found at four special k-points. A line's energy is its level, plus the cost in total energy of the whole hole in the same functional, plus one constant for each method, which puts crystalline ZnO's highest peak at 537.6 eV, the median of seven published spectra, which span 1.1 eV. Lines are Gaussians, 1 eV wide at half height, and there are no vibrations or excitations of a second electron. Everything is for 528 to 548 eV. The edge is where the cross-section first reaches 0.25 Mb, the mean energy is weighted by it, and a peak is a maximum that stands out by 3% of the highest. An initial-state shift is the depth of r²SCAN's 1s level with no hole, less the mean in the perfect cell. For that, the levels of the half of the atoms that lie furthest from the defect are aligned with the perfect cell's. The O is the hydroxyl's, or at a vacancy the one within 4 Å whose level the vacancy changes most, up or down. It's compared with the O at the same site of the perfect film. A film's spectrum would be the mean over all its O. In, Ga and Zn count as bonded to O within 2.65, 2.35 and 2.5 Å, and to H within 2.45, 2.2 and 2.25, and H to O within 1.3.", "film's_making": "The film is modelled by 8 cubic, periodic and stoichiometric cells of 154 atoms, with no surface and no hydrogen of their own. A learned potential cooled each from a melt, at 10 K/ps from 1,900 to 700 K, at no pressure. r²SCAN relaxed the cells to zero pressure, though a cube keeps a shear stress of about 1 GPa, and aged them: it put a vacancy (neutral, and +2) or a proton at each O, or a hydride beside each metal atom, relaxed, undid that and relaxed again, and kept any form that was over 0.04 eV lower with no O–O or metal–metal bond. A wider search can still find lower ones. A sputtered or ALD film isn't made so, and its structure may differ.", "known_errors": "At three sites in r²SCAN with a whole hole, a 3×3×3 mesh in place of the four k-points changed the cross-section by 1% on average, and moved the edge and peaks by at most 0.1 eV, though a faint peak can come or go. No larger cell was tried, and no second code has repeated a spectrum.", "lab_check": "Six measured peaks of crystalline β-Ga₂O₃, In₂O₃ and Mg(OH)₂ were compared with our nearest ones. On the scale that we had fixed beforehand, from the highest peaks of ZnO and MgO, r²SCAN's with a whole hole were 1.0 eV off on average, or 30% of the peaks' spacing, which misses our bar of 15%. That matched different peaks of MgO, so after seeing the spectra we set the scale here on ZnO alone. On it the miss is 0.5 eV (15%) with a whole hole in either functional, which is no fresh test. Half a hole does as well on the oxides, but gives no separate first peak in the hydroxide. The heights weren't checked, and we found no measured spectrum of a film like these or of a defect.", "series": "O K edges: oxygen vacancies in amorphous In–Ga–Zn oxide (In:Ga:Zn = 1:3:6)", "cell": {"name": "cell 6, site 73", "atoms_with_no_defect": "In7 Ga21 Zn42 O84", "side_Å": 12.43, "film's_density_g/cm³": 5.44}, "charge": "0", "metals_about_the_vacant_site_in_the_perfect_film": "Ga2Zn2", "atoms_within_4_Å_of_the_defect_or_described_below,_by_their_numbers_in_this_cell,_xyz_in_Å": "the vacant site: 0.00 0.00 0.00; Ga 16: 1.48 -0.07 -0.35; Zn 58: -0.33 -0.18 1.54; Zn 42: -0.84 1.91 -1.01; O 97: -1.48 0.38 -1.93; Ga 15: -1.71 -1.37 -1.50; O 82: 2.32 -1.78 -0.27; O 84: -2.22 0.47 2.00; O 142: 2.80 1.12 0.29; O 114: -0.09 -2.17 -2.11; O 116: 1.28 -0.07 2.75; O 138: 2.05 0.31 -2.27; O 112: -0.68 -1.90 2.55; O 146: 1.06 2.85 -1.33; O 139: -1.73 2.84 0.46; Ga 26: 1.26 -3.04 -1.09; O 105: -2.68 -2.20 -0.28; Zn 49: 0.94 -0.90 -3.30; Ga 19: 2.28 2.87 0.11; Zn 53: -2.11 -2.73 1.48; Zn 50: 3.05 0.58 2.16; Zn 59: 1.29 -2.02 3.06; Ga 9: -2.29 2.33 2.16; Ga 14: 1.76 2.07 -2.89", "O": "atom 97", "is": "the most changed O within 4 Å", "neighbours_(and_how_many_O_each_metal_has)": "Ga at 1.81 Å (4 O), Zn at 1.90 Å (4 O), Zn at 1.97 Å (4 O)", "from_the_defect_Å": 2.46, "in_the_perfect_film": "Ga at 1.81 Å (4 O), Zn at 1.92 Å (5 O), Zn at 1.94 Å (4 O)", "moved_from_there_Å": 0.24, "initial-state_shift_in_r²SCAN_eV": 0.03, "of_which_the_change_from_the_perfect_film_eV": 0.41, "absorption_in_the_perfect_film": {"cross-section_in_Mb_at_every_0.5_eV_from_528_eV": {"r²SCAN, whole hole": "0.00 0.00 0.00 0.00 0.00 0.01 0.04 0.11 0.22 0.32 0.46 0.64 0.83 0.99 1.08 0.93 0.88 1.01 1.08 0.95 0.74 0.58 0.51 0.49 0.46 0.40 0.40 0.45 0.45 0.45 0.46 0.44 0.41 0.38 0.35 0.35 0.36 0.36 0.37 0.38 0.40", "r²SCAN, half a hole": "0.00 0.00 0.00 0.00 0.01 0.03 0.08 0.15 0.21 0.28 0.39 0.51 0.64 0.87 1.03 1.00 1.04 1.16 1.23 1.16 0.97 0.81 0.71 0.67 0.56 0.50 0.55 0.60 0.62 0.61 0.56 0.52 0.49 0.44 0.41 0.42 0.42 0.42 0.43 0.44 0.46", "LAK, whole hole": "0.00 0.00 0.00 0.00 0.00 0.01 0.04 0.12 0.23 0.33 0.46 0.66 0.86 1.02 1.05 0.87 0.86 0.97 1.01 0.90 0.70 0.56 0.50 0.47 0.45 0.38 0.38 0.43 0.44 0.43 0.44 0.43 0.40 0.38 0.36 0.35 0.35 0.35 0.36 0.38 0.39"}, "peaks_in_eV_(and_Mb)": {"r²SCAN, whole hole": "534.9 (1.09), 536.9 (1.08), 542.9 (0.46)", "r²SCAN, half a hole": "537.0 (1.23), 542.1 (0.62)", "LAK, whole hole": "534.8 (1.07), 536.9 (1.01), 542.9 (0.44)"}, "edge_eV": {"r²SCAN, whole hole": 532.15, "r²SCAN, half a hole": 532.29, "LAK, whole hole": 532.12}, "mean_energy_eV": {"r²SCAN, whole hole": 538.73, "r²SCAN, half a hole": 539.07, "LAK, whole hole": 538.69}}, "absorption_with_the_defect": {"cross-section_in_Mb_at_every_0.5_eV_from_528_eV": {"r²SCAN, whole hole": "0.00 0.00 0.00 0.00 0.00 0.00 0.03 0.12 0.32 0.52 0.55 0.49 0.58 0.84 1.15 1.18 1.01 1.04 1.06 0.89 0.67 0.55 0.50 0.46 0.38 0.31 0.26 0.28 0.35 0.45 0.52 0.50 0.43 0.41 0.42 0.41 0.36 0.32 0.31 0.33 0.38", "r²SCAN, half a hole": "0.00 0.00 0.00 0.00 0.00 0.02 0.08 0.18 0.33 0.47 0.48 0.46 0.53 0.73 1.03 1.14 1.16 1.29 1.33 1.12 0.88 0.78 0.73 0.62 0.50 0.38 0.35 0.39 0.48 0.59 0.61 0.54 0.50 0.50 0.49 0.44 0.38 0.36 0.35 0.39 0.45", "LAK, whole hole": "0.00 0.00 0.00 0.00 0.00 0.01 0.04 0.15 0.35 0.53 0.52 0.48 0.61 0.89 1.16 1.12 0.96 1.01 1.01 0.82 0.63 0.52 0.48 0.45 0.37 0.31 0.26 0.27 0.34 0.43 0.49 0.48 0.43 0.40 0.42 0.42 0.36 0.31 0.31 0.33 0.37"}, "peaks_in_eV_(and_Mb)": {"r²SCAN, whole hole": "532.8 (0.57), 535.3 (1.22), 536.8 (1.07), 543.1 (0.52)", "r²SCAN, half a hole": "532.8 (0.50), 536.8 (1.35), 542.8 (0.62)", "LAK, whole hole": "532.7 (0.54), 535.2 (1.19), 536.7 (1.03), 543.1 (0.50)"}, "edge_eV": {"r²SCAN, whole hole": 531.84, "r²SCAN, half a hole": 531.75, "LAK, whole hole": 531.77}, "mean_energy_eV": {"r²SCAN, whole hole": 538.59, "r²SCAN, half a hole": 538.85, "LAK, whole hole": 538.55}}, "change_from_the_perfect_film_eV": {"edge": {"r²SCAN, whole hole": -0.32, "r²SCAN, half a hole": -0.54, "LAK, whole hole": -0.35}, "mean energy": {"r²SCAN, whole hole": -0.13, "r²SCAN, half a hole": -0.22, "LAK, whole hole": -0.13}}, "run_times": ["r²SCAN ground state, with core levels and field gradients, in VASP, 2 runs (153 to 154 atoms): 434 to 581 s each on 16 vCPUs (AMD EPYC, Intel Xeon).", "r²SCAN single point with a core hole, and its absorption at that density, in VASP, 2 runs (153 to 154 atoms): 1,398 to 1,740 s each on 16 vCPUs (AMD EPYC, Intel Xeon).", "r²SCAN single point with half a core hole, and its absorption at that density, in VASP, 2 runs (153 to 154 atoms): 1,261 to 1,478 s each on 16 vCPUs (AMD EPYC, Intel Xeon).", "LAK single point with a core hole, and its absorption at that density, in VASP, 2 runs (153 to 154 atoms): 1,723 to 1,878 s each on 16 vCPUs (AMD EPYC).", "LAK ground state, with core levels and field gradients, in VASP, 2 runs (153 to 154 atoms): 525 to 616 s each on 16 vCPUs (AMD EPYC)."]}